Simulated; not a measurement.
{"formula": "Cs2Sr2USe6", "space_group": "C2/m", "property": "electric field gradients and quadrupole couplings", "method": {"name": "r²SCAN+rVV10", "program": "dft", "known_error": "In our tests on 74 crystals, 83 quadrupole couplings of various elements lay typically 10% from the measured ones, and within 25% four times in five, though small ones can be far off."}, "notes": ["The gradients are for atoms at rest. Vzz is the tensor's principal value of largest size. A coupling is the size of eQVzz/h, for the isotope's tabulated quadrupole moment Q (Stone, IAEA, INDC(NDS)-0833, 2021). A site's number counts its element's sites in the structure's order. The gradients are calculated with harder PAW data than usual, which can change the gradients at elements other than U by about a tenth.", "Spin–orbit coupling is left out, which can move the gradients at and beside U. In our tests it moved some heavy elements' by next to nothing, and Bi's in Bi₂Se₃ by over half.", "The remaining notes are on the crystal's structure and ground state.", "With spin–orbit coupling a gap in r²SCAN+rVV10 is usually too narrow, so it needn't be nearer the real one than the gap without."], "caution": "The crystal's structure or ground state is in some doubt; see the notes after the results.", "values": {"sites": {"Cs": {"Vzz_1e21_V_per_m2": -8.87, "asymmetry": 0.41, "isotope": "133Cs", "quadrupole_coupling_size_MHz": 0.736, "highest_NQR_line_MHz": 0.155}, "Sr": {"Vzz_1e21_V_per_m2": 2.39, "asymmetry": 0.0, "isotope": "87Sr", "quadrupole_coupling_size_MHz": 17.7, "highest_NQR_line_MHz": 2.94}, "U": {"Vzz_1e21_V_per_m2": 1.11, "asymmetry": 0.61, "Vzz_axis": "along c"}, "Se1": {"Vzz_1e21_V_per_m2": 3.26, "asymmetry": 0.17}, "Se2": {"Vzz_1e21_V_per_m2": 3.04, "asymmetry": 0.21}}}, "structure": {"cell": {"a": 7.573, "b": 12.886, "c": 8.758, "beta": 107.73}, "sites": [["Cs", "4g", 0, 0.178, 0], ["Sr", "4h", 0, 0.3346, 0.5], ["U", "2c", 0, 0, 0.5], ["Se", "4i", 0.2247, 0, 0.312], ["Se", "8j", 0.2141, 0.1474, 0.6882]], "relaxed_in": "r²SCAN+rVV10", "starting_structure": "a calculated one from the Alexandria database"}, "ground_state": {"method": "r²SCAN+rVV10", "program": "dft", "energy_above_hull_meV_per_atom": 68, "magnetic_order": "none"}, "notes_on_the_results": {"notes": ["The remaining notes are on the crystal's structure and ground state.", "At its size, the gap in r²SCAN+rVV10 is typically 20 to 40% too narrow, by our tests, and can be under half the real one."]}, "run_times": {"this_property": ["r²SCAN+rVV10 single point with electric field gradients (11 atoms, 100 k-points, 800 eV cutoff): 59 s on 16 vCPUs (Intel Xeon)."]}}